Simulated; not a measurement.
{"formula": "InAs", "space_group": "F-43m", "property": "self-trapping of a carrier as a small polaron", "of": {"carrier": "electron"}, "method": {"name": "r²SCAN+rVV10 supercell at one k-point, searched from several distortions in PBEsol, with the carrier's self-interaction avoided by taking its energy from an orbital of the distorted, neutral cell and its forces from a run with a twentieth of it", "program": "VASP 6.6.1, with our DFT code for the permittivities", "known_error": "In 34 cases in oxides and halides, of which only three were free holes, it agreed with measurement on whether a carrier traps itself."}, "notes": ["A starting distortion around a single atom was calculated for In, and for no other element."], "caution": "The crystal's structure or ground state is in some doubt; see the notes after the results.", "values": {"trapping_energy_eV": 0.0}, "structure": {"cell": {"a": 6.082}, "sites": [["In", "4a", 0, 0, 0], ["As", "4c", 0.25, 0.25, 0.25]], "relaxed_in": "r²SCAN+rVV10", "starting_structure": "a measured one from the Crystallography Open Database"}, "ground_state": {"method": "r²SCAN+rVV10", "program": "our DFT code", "energy_above_hull_meV_per_atom": 0, "magnetic_order": "none"}, "notes_on_the_results": {"notes": ["The supercell has 54 atoms, and its images lie 12.9 Å apart. In that cell, at one mean-value k-point, away from Γ, VASP relaxed one starting distortion with PBEsol, in which it never bound the electron, and then that one with r²SCAN+rVV10. In r²SCAN+rVV10, at that k-point, the undistorted cell's lowest empty orbital is 57% on As and 43% on In, counting only what lies within spheres about the atoms, which would miss much of it if it is s-like.", "No self-trapped electron was found. From the likeliest starting structure it spread too far to count as localised in both functionals, even when the forces that it exerts on the atoms were artificially increased. So the trapping energy is given as 0. A large polaron, wider than the cell, isn't ruled out.", "The remaining notes are on the crystal's structure and ground state.", "In r²SCAN+rVV10, a gap as narrow as this crystal's is often half the real one, or less."]}, "run_times": {"this_property": ["Our DFT code, r²SCAN single point, 2 runs (2 atoms): 2 s (6×6×6 k-mesh) and 6 s (9×9×9 k-mesh) on 4 vCPUs (AMD EPYC 9R45).", "Our DFT code, r²SCAN single point with band energies, 3 runs (2 atoms, 7×7×7 k-mesh): from 3 s (bands at 2 k-points) to 4 s (bands at 8 k-points) on 4 vCPUs, summing to 11 s.", "Our DFT code, r²SCAN DFPT permittivity and Born charges with their ground state (2 atoms, 5×5×5 k-mesh): 16 s on 4 vCPUs (Intel Xeon Platinum 8488C).", "Our DFT code, r²SCAN DFPT Γ-point phonons with their ground state (2 atoms, 5×5×5 k-mesh): 31 s on 4 vCPUs (Intel Xeon Platinum 8259CL)."]}}